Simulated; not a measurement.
{"formula": "BaYNiO4", "space_group": "I4mm", "property": "magnetic ground state among collinear orders", "method": {"name": "r²SCAN+U (U = 2.4 eV on Ni)", "program": "dft", "known_error": "On oxides and halides with a U in our tests, it told rightly whether a magnet has a net moment or is an antiferromagnet in 158 of 184, missed measured ordered moments by 0.3 μB on average, and gave an order to 10 of 11 that really have none. Its competing phases and elements may have used any of our builds. Put on one zero, their energies agreed within 0.13 meV per atom in nine of ten, but about one magnetic run in fifty ended in another state."}, "notes": ["The moments are spins alone, and a site's is that within a sphere whose radius is about 0.4 of its atom's shortest bond.", "A label such as O2 counts that element's sites, in the structure's order.", "The polarisation is averaged over about 0.1 eV."], "caution": "Some of these results are doubtful; see the notes after them.", "structure": {"cell": {"a": 3.811, "c": 12.698}, "sites": [["Ba", "2a", 0, 0, 0], ["Y", "2a", 0, 0, 0.2811], ["Ni", "2a", 0, 0, 0.6521], ["O", "2a", 0, 0, 0.4565], ["O", "2a", 0, 0, 0.8042], ["O", "4b", 0, 0.5, 0.1646]], "relaxed_in": "r²SCAN+U (U = 2.4 eV on Ni)", "starting_structure": "a guess, made by putting other elements into a known structure and scaling its cell"}, "values": {"magnetic_order": "ferromagnetic", "kind_of_order_is_decided_in_this_method": false, "net_moment_μB_per_formula_unit": 1.0, "magnetisation_T": 0.13, "site_moments_μB": {"Ni": 1.19, "O2": -0.07, "O3": -0.08}, "spin_polarisation_at_fermi_level_percent": 100, "whole_band_gap_of_the_insulating_spin_eV": 2.04, "list_of_orders": [{"order": "parallel spins", "energy_meV_per_magnetic_atom": 0}, {"order": "spins opposed in none of the Ni–Ni pairs at 3.82 Å and all at 6.87 Å", "energy_meV_per_magnetic_atom": 2.8}, {"order": "spins opposed in 1/4 of the Ni–Ni pairs at 3.82 Å and 1/4 at 6.87 Å", "energy_meV_per_magnetic_atom": 39}, {"order": "spins opposed in half of the Ni–Ni pairs at 3.82 Å and half at 6.87 Å", "energy_meV_per_magnetic_atom": 159}, {"order": "spins opposed in all of the Ni–Ni pairs at 3.82 Å and half at 6.87 Å (0.9 μB on Ni)", "energy_meV_per_magnetic_atom": 349}]}, "ground_state": {"method": "r²SCAN+U", "program": "dft", "energy_above_hull_meV_per_atom": 122}, "notes_on_the_results": {"notes": ["By their coarse meshes of k-points, the list's energies can be several meV off.", "The magnetic order is undecided, since the lowest states are too close to rank with confidence. One of them has opposed spins and no net moment, and the values are for another. The pairs that O bridges at over 140° are Ni–O–Ni at 3.81 Å (171°).", "This is the lowest state found from ten collinear starts. The list's distances and energies, per Ni, are from rougher runs with fewer k-points, on the structure relaxed from parallel spins. With the two compared states relaxed and with the full k-points, the best other state lies 3.4 meV per Ni higher. The list leaves out the state without moments, which lies at +570.", "The Ni ions lie on a symmetry axis and, by a rough count from the net moment, may have their d level partly filled, and no run started from a Jahn–Teller distortion that alternates from ion to ion. So r²SCAN+U could have missed a gap that needs such a distortion, or an order of the orbitals or charges.", "The electrons with a U may settle in several states, and this is the lowest that a search found in this cell.", "It is a half-metal, with its gap in the minority spin.", "The crystal comes out as a metal with its U, which suits insulators: a U favours moments, and an order of charges or orbitals that would open a gap can be missed."]}}